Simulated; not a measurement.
{"formula": "HfTiMo4", "space_group": "F-43m", "property": "Bader charges", "method": {"name": "r²SCAN, with Bader's analysis of the density", "program": "our DFT code", "known_error": "In our tests on over 100 crystals, our DFT code's and VASP's mean charges of an element differed by 0.01 e in the median, and by about 0.3 e at most, in perchlorates, where our DFT code's match a calculation with all the electrons."}, "notes": ["A Bader charge is not an oxidation state: in a salt it's usually smaller, and in an alloy it also counts how the atoms share the space.", "Our own script averages the atoms' charges, and gives any maximum of the density on a bond between two like atoms of a non-metal or metalloid to those atoms.", "Electrons between the atoms, as in an electride, count as an atom's unless the density has a maximum there.", "The values leave out spin–orbit coupling."], "values": {"mean_charges_e": {"Hf": 1.41, "Ti": 1.33, "Mo": -0.68}, "mean_basin_volumes_Å3": {"Hf": 14.9, "Ti": 11.6, "Mo": 19.4}}, "structure": {"cell": {"a": 7.472}, "sites": [["Hf", "4a", 0, 0, 0], ["Ti", "4c", 0.25, 0.25, 0.25], ["Mo", "16e", 0.6249, 0.6249, 0.6249]], "relaxed_in": "r²SCAN", "starting_structure": "a calculated one from the Alexandria database"}, "ground_state": {"method": "r²SCAN", "program": "our DFT code", "energy_above_hull_meV_per_atom": 80, "magnetic_order": "none"}, "run_times": {"this_property": ["Our DFT code, r²SCAN single point with Bader charges (6 atoms, 1,024 k-points): 19 s on 4 vCPUs (Intel Xeon)."]}}